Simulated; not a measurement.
{"formula": "GaWMoO6", "space_group": "Pc", "property": "orbital make-up of the electronic states", "method": {"name": "r²SCAN+U (U = 3 eV on W and 2.7 eV on Mo), with Löwdin's projections of the states", "program": "our DFT code", "known_error": "In our tests on eleven compounds of Cr to Ni, VASP's U, which acts on other orbitals than our DFT code's, gave the d states 1 to 9 points more of the valence edge, in one made the lowest empty state another band's, and moved the d states' centre up by up to 0.4 eV and the anion's p down by up to 0.6 in the five where those were compared, while another choice of orbitals often changes a share by 10 to 60% of itself."}, "notes": ["Our DFT code projects the states on free atoms' orbitals, made orthogonal by Löwdin's method, and our own script averages over energy, so counts and shares are approximate.", "A shell's centre is the mean energy of the middle 80% of its filled states, over all its element's atoms, and its marks are the means around their 10% and 90% points. Its count includes its share of the bonds, so a formally empty shell has one too.", "What a shell has below the lowest energy that is counted, as in the 2s bands of N, O and F, is left out, so its count can be short.", "Energies are from the valence-band top, and states are counted down to −12 eV, or −17 for Ga 4s. A shell may have gaps between its marks, so its centre is a mean and needn't be a level. Weight in a distant band can pull a mark far out, and the centre too.", "The U lowers the filled states of the shell that it acts on and raises the empty ones, so these figures depend on its size.", "The shares of the highest filled and the lowest empty state are means over any states that are degenerate with them. Those within 0.3 eV can differ, since a flatter band nearby can outweigh that state.", "The rest of the states lies in shells that aren't named, such as most elements' outer s, or in no orbital, as between the atoms. Most metals' empty p shells aren't projected on, so their neighbours' counts and shares take in part of that weight.", "These states are calculated without spin–orbit coupling, which would split W 5d.", "The remaining notes are on the crystal's structure and ground state.", "The gap in r²SCAN+U may be too narrow, but a U on Mo or W can also open a gap in a crystal that is really a metal.", "The magnetic orders were compared without spin–orbit coupling, which is strong on W, and can change which is lowest.", "r²SCAN+U can choose the wrong magnetic order, or give one to a crystal that really has none.", "With a U, an order of the d orbitals can distort a crystal far more than it really does."], "caution": "The crystal's structure or ground state is in some doubt; see the notes after the results.", "values": {"filled_shells": {"Ga 4s": {"electrons_per_atom": 0.5, "centre_eV": -7.04, "lower_mark_eV": -8.3, "upper_mark_eV": -2.3}, "Ga 4p": {"electrons_per_atom": 0.7, "centre_eV": -5.46, "lower_mark_eV": -7.1, "upper_mark_eV": -2.6}, "W 5d": {"electrons_per_atom": 3.2, "centre_eV": -4.51, "lower_mark_eV": -7.2, "upper_mark_eV": -0.2}, "Mo 4d": {"electrons_per_atom": 3.7, "centre_eV": -3.76, "lower_mark_eV": -6.9, "upper_mark_eV": -0.4}, "O 2p": {"electrons_per_atom": 4.9, "centre_eV": -4.02, "lower_mark_eV": -6.7, "upper_mark_eV": -2.0}}, "shares_within_0.3_eV_of_the_valence_band_top_percent": {"O 2p": 39, "W 5d": 32, "Mo 4d": 24, "Ga 4s": 1, "Ga 4p": 1, "the rest": 3}, "shares_within_0.3_eV_of_the_conduction_band_bottom_percent": {"Mo 4d": 57, "O 2p": 20, "W 5d": 19, "Ga 4s": 1, "Ga 4p": 1, "the rest": 2}, "shares_of_the_highest_filled_state_percent": {"Mo 4d": 47, "O 2p": 45, "W 5d": 6, "the rest": 2}, "shares_of_the_lowest_empty_state_percent": {"Mo 4d": 55, "W 5d": 22, "O 2p": 17, "Ga 4s": 2, "the rest": 3}}, "structure": {"cell": {"a": 4.598, "b": 4.6, "c": 10.345, "beta": 115.74}, "sites": [["Ga", "2a", 0, 0.2484, 0], ["W", "2a", 0.3285, 0.2532, 0.3336], ["Mo", "2a", 0.665, 0.247, 0.6641], ["O", "2a", 0.0444, 0.0411, 0.838], ["O", "2a", 0.2966, 0.4573, 0.4951], ["O", "2a", 0.3586, 0.0571, 0.1658], ["O", "2a", 0.6353, 0.4482, 0.8342], ["O", "2a", 0.7005, 0.0561, 0.4988], ["O", "2a", 0.9744, 0.4424, 0.1663]], "relaxed_in": "r²SCAN+U (U = 3 eV on W and 2.7 eV on Mo)", "starting_structure": "a calculated one from the Alexandria database"}, "ground_state": {"method": "r²SCAN+U", "program": "our DFT code", "energy_above_hull_meV_per_atom": 39, "magnetic_order": "antiferromagnetic"}, "notes_on_the_results": {"notes": ["The remaining notes are on the crystal's structure and ground state.", "The crystal's relaxation began in space group P4_2nm with 18 atoms in the primitive cell, and didn't keep that symmetry.", "The electrons with a U may settle in several states, and this is the lowest that a search found in this cell.", "A U works against bonds between atoms of Mo or W, and favours moments in their place: in our tests with r²SCAN, it removed the pairs of MoO₂'s measured structure, and took the real La₂Mo₂O₇ from 9 to 67 meV per atom above the hull. Here such atoms have moments and lie near enough to bond, so those moments, the structure and any gap may be false, and the crystal may seem more stable than it is."]}, "run_times": {"this_property": ["Our DFT code, r²SCAN+U single point with density of states (36 atoms, 54 k-points, 504-point k-mesh for the density of states, spin-polarised): 11 min on 16 vCPUs (AMD EPYC)."]}}